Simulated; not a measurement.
{"formula": "Fe2HfSb", "space_group": "P6_3/mmc", "property": "orbital make-up of the electronic states", "method": {"name": "r²SCAN, with Löwdin's projections of the states", "program": "our DFT code", "known_error": "In our tests on 61 crystals, our DFT code and VASP agreed within 0.05 eV on a centre and 1 point on a share nine times in ten, but another choice of orbitals often changes a share by 10 to 60% of itself, and typically moves a centre by 0.1 eV, or by 0.3 for an early metal's d and 0.7 for a metal's p."}, "notes": ["Our DFT code projects the states on free atoms' orbitals, made orthogonal by Löwdin's method, and our own script averages over energy, so counts and shares are approximate.", "A shell's centre is the mean energy of the middle 80% of its filled states, over all its element's atoms, and its marks are the means around their 10% and 90% points. Its count includes its share of the bonds, so a formally empty shell has one too.", "Energies are from the Fermi level, and states are counted down to −12 eV, or −17 for Hf 5d, Sb 5s and Sb 5p. A shell may have gaps between its marks, so its centre is a mean and needn't be a level. Weight in a distant band can pull a mark far out, and the centre too.", "Densities of states are of both spins, and are converged to about 5%, except beside narrow peaks and in dips. Those at the Fermi level are averaged over about 0.1 eV, so beside a steep edge they take in its tail.", "The rest of the states lies in shells that aren't named, such as most elements' outer s, or in no orbital, as between the atoms. Most metals' empty p shells aren't projected on, so their neighbours' counts and shares take in part of that weight.", "These states are calculated without spin–orbit coupling, which would split Hf 5d and Sb 5p.", "The remaining notes are on the crystal's structure and ground state.", "r²SCAN puts the magnetic metals Cr, Fe and Co too low in energy beside many of their compounds, so one that has been made can seem unstable, most of all where that element is among its competing phases.", "r²SCAN can give a metal moments that are too large, or that the real one lacks, and can choose the wrong order."], "structure": {"cell": {"a": 4.3, "c": 8.152}, "sites": [["Fe", "4f", "1/3", "2/3", 0.6035], ["Hf", "2c", "1/3", "2/3", 0.25], ["Sb", "2a", 0, 0, 0]], "relaxed_in": "r²SCAN", "starting_structure": "a calculated one from the Alexandria database"}, "values": {"filled_shells": {"Fe 3d": {"electrons_per_atom": 6.9, "centre_eV": -2.13, "lower_mark_eV": -4.0, "upper_mark_eV": -0.6}, "Hf 5d": {"electrons_per_atom": 3.2, "centre_eV": -2.31, "lower_mark_eV": -6.3, "upper_mark_eV": -0.6}, "Sb 5s": {"electrons_per_atom": 1.5, "centre_eV": -10.68, "lower_mark_eV": -11.6, "upper_mark_eV": -6.6}, "Sb 5p": {"electrons_per_atom": 3.7, "centre_eV": -4.28, "lower_mark_eV": -6.3, "upper_mark_eV": -1.3}}, "states_at_the_fermi_level_per_eV_per_atom": 0.55, "mean_states_per_eV_per_atom_in_ranges_from_the_fermi_level": {"−1.5 to 0 eV": 1.15, "−0.3 to 0 eV": 0.72, "0 to 0.3 eV": 0.47, "0 to 1.5 eV": 0.5}, "shares_at_the_fermi_level_percent": {"Fe 3d": 68, "Hf 5d": 16, "Sb 5p": 7, "Sb 5s": 1, "the rest": 8}, "states_at_the_fermi_level_per_eV_per_atom_of_its_element": {"Fe 3d": 0.75, "Hf 5d": 0.36, "Sb 5s": 0.021, "Sb 5p": 0.15}}, "ground_state": {"method": "r²SCAN", "program": "our DFT code", "energy_above_hull_meV_per_atom": 193, "magnetic_order": "antiferromagnetic"}, "notes_on_the_results": {"notes": ["Within 1.5 eV of the Fermi level the density of states, per eV and atom and averaged over about 0.1 eV, is highest (1.59) at −1.15 eV. Within 1.5 eV of the Fermi level it is lowest (0.39) at +0.90 eV."]}, "run_times": {"this_property": ["Our DFT code, r²SCAN single point with density of states (16 atoms, 200 k-points, 1,080-point k-mesh for the density of states, spin-polarised): 2.2 min on 16 vCPUs (Intel Xeon)."]}}